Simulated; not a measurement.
{"formula": "Sc3Pt3Zn", "space_group": "Cmcm", "property": "Bader charges", "method": {"name": "r²SCAN, with Bader's analysis of the density", "program": "our DFT code", "known_error": "In our tests on over 100 crystals, our DFT code's and VASP's mean charges of an element differed by 0.01 e in the median, and by about 0.3 e at most, in perchlorates, where our DFT code's match a calculation with all the electrons."}, "notes": ["Sites are numbered by element in the order of the structure's list, and are given only where an element's atoms differ by 0.05 e or more.", "A Bader charge is not an oxidation state: in a salt it's usually smaller, and in an alloy it also counts how the atoms share the space.", "Our own script averages the atoms' charges, and gives any maximum of the density on a bond between two like atoms of a non-metal or metalloid to those atoms.", "Electrons between the atoms, as in an electride, count as an atom's unless the density has a maximum there.", "The values leave out spin–orbit coupling."], "structure": {"cell": {"a": 4.09, "b": 9.72, "c": 12.961}, "sites": [["Sc", "4c", 0, 0.0392, 0.25], ["Sc", "8f", 0, 0.3089, 0.1083], ["Pt", "4c", 0, 0.7698, 0.25], ["Pt", "8f", 0, 0.4036, 0.59], ["Zn", "4a", 0, 0, 0]], "relaxed_in": "r²SCAN", "starting_structure": "a calculated one from the Alexandria database"}, "values": {"mean_charges_e": {"Sc": 1.65, "Pt": -1.72, "Zn": 0.22}, "charges_of_unlike_sites_e": {"Pt1": -1.94, "Pt2": -1.61}, "mean_basin_volumes_Å3": {"Sc": 11.1, "Pt": 27.0, "Zn": 14.6}}, "ground_state": {"method": "r²SCAN", "program": "our DFT code", "energy_above_hull_meV_per_atom": 77, "magnetic_order": "none"}, "run_times": {"this_property": ["Our DFT code, r²SCAN single point with Bader charges (14 atoms, 384 k-points): 24 s on 16 vCPUs (Intel Xeon)."]}}